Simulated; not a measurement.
{"formula": "RbAlSiO4", "space_group": "Pna2_1", "property": "point defect", "of": {"defect": "Si on Al's site"}, "method": {"name": "DD-RSH-CAM supercell at one k-point, with the atoms held where r²SCAN left them after a search in PBEsol, and corrected for its size", "program": "VASP 6.6.1, with our DFT code for the band gap and the permittivities, and pydefect 0.10.1 for the correction"}, "notes": ["Charges from +1 to −1 were calculated, in a supercell of 56 atoms whose images lie 10.2 Å apart. There, at one mean-value k-point, away from Γ, VASP relaxed ten defect structures with PBEsol, and then, with r²SCAN, the best at each charge that the defect held. A relaxation stops, often at its first step in the second functional, once it is predicted to gain under 4 meV more in the first or 8 meV in the second, and that gain is counted. One that runs out of steps may have up to 50 meV left. The size correction (after Kumagai and Oba) uses a static permittivity of 6.5 to 7.7 by axis.", "VASP then ran DD-RSH-CAM on four of the defect's structures and on the perfect cell, with the atoms held. Those are the states that were stable in r²SCAN or might become so, and the hybrid hasn't tested any other charge. The valence-band top is the perfect cell's highest level, moved by r²SCAN's step from its k-point to the true top, and the gap of 9.2 eV is DD-RSH-CAM's by our DFT code. DD-RSH-CAM's share of exact exchange falls from 100% at short range to 42% at long range, which is the inverse of the crystal's electronic permittivity, and is half way between at 0.4 Å.", "Only the nearest neighbours are listed, so longer bonds may be left out.", "In our tests on nine oxides of Zn, Cd or main-group metals, DD-RSH-CAM's gap was always wider than the measured one, by 0.7 eV on average. So this gap may be too wide, and levels may lie nearer one edge or both than is given.", "The remaining notes are on the crystal's structure and ground state.", "The gap in r²SCAN is typically 20 to 30% too narrow, by our tests."], "caution": "Some of these results are doubtful; see the notes after them.", "structure": {"cell": {"a": 8.756, "b": 9.209, "c": 5.324}, "sites": [["Rb", "4a", 0.0011, 0.2065, 0], ["Al", "4a", 0.1875, 0.5832, 0.0196], ["Si", "4a", 0.1934, 0.416, 0.52], ["O", "4a", 0.0097, 0.415, 0.5184], ["O", "4a", 0.2423, 0.9595, 0.743], ["O", "4a", 0.2429, 0.0337, 0.2237], ["O", "4a", 0.2476, 0.7564, 0.1024]], "relaxed_in": "r²SCAN", "starting_structure": "a calculated one from the Materials Project"}, "values": {"host_band_gap_eV": 9.19, "stable_charges": [1, -1], "further_charges_may_be_stable": true, "transition_levels": [{"charges": "+1/-1", "above_valence_band_eV": 8.4, "below_conduction_band_eV": 0.79}]}, "ground_state": {"method": "r²SCAN", "program": "our DFT code", "energy_above_hull_meV_per_atom": 0, "magnetic_order": "none"}, "notes_on_the_results": {"notes": ["As the Fermi level rises through the gap, the defect's charge goes from +1 to −1. (+1/−1) lies 8.40 eV above the valence-band top and 0.79 eV below the conduction-band bottom. It takes more than one electron at once (negative U), and there the charge 0 lies 0.52 eV higher.", "Counting from the valence-band top, the study from r²SCAN's energies, in HSE06's gap of 6.3 eV, has (+1/0) at 5.50 eV. That puts (+1/0) 0.75 eV below HSE06's conduction-band bottom. That study's energy at a charge of 0 isn't plain r²SCAN's, whose self-interaction tends to spread a carrier. The trapped electron's energy is taken from its orbital, as calculated in the same structure without that carrier. Not all of that study's levels are settled.", "At a charge of +1, it has 4 O at 1.61 to 1.64 Å, where Al had 4 O at 1.73 to 1.76 Å. At a charge of −1, it has 3 O at 1.73 to 1.77 Å, where Al had 4 O at 1.73 to 1.76 Å (of which 1 O is now 2.86 Å away), and lies 0.5 Å off the site, and 2 O atoms have moved 0.9 to 1.0 Å off their sites.", "At a charge of +1, DD-RSH-CAM leaves a force of 0.7 eV/Å, net of any in the perfect cell, on an atom, so that state might gain up to some tenths of an eV by relaxing. With self-interaction taken out, the study in r²SCAN traps an electron 0.75 eV from the conduction-band bottom, at a charge of 0. Methods can differ by half an eV or more on such a carrier, even on one structure.", "At a charge of −1 at least one starting structure didn't settle, or rearranged the whole cell, and is left out.", "No starting structure put a second electron into the first one's distortion, so a state with two may lie lower than any here, which would deepen its level or add one."], "on_the_method": {"known_error": "This sort of defect wasn't checked systematically, but donors' levels deeper than 0.1 eV were 0.4 eV from measured ones on average, and anion vacancies' 0.2 eV."}}, "run_times": {"this_property": ["Our DFT code, r²SCAN DFPT permittivity and Born charges with their ground state (28 atoms, 24 k-points, further k-points of its own for the field's response): 19 s on 16 vCPUs (AMD EPYC).", "Our DFT code, RPA@r²SCAN dielectric matrix at one q-point with its ground state (28 atoms, 2 k-points, 1,791 empty bands, 150 eV screening cutoff): 52 s on 16 vCPUs (AMD EPYC).", "Our DFT code, DD-RSH-CAM single point (28 atoms, 18 k-points): 89 s on 16 vCPUs (AMD EPYC).", "Our DFT code, DD-RSH-CAM's screened stand-in single point with band energies (28 atoms, 18 k-points, bands at 1 k-point): 88 s on 16 vCPUs (AMD EPYC).", "Our DFT code, r²SCAN single point (28 atoms, 24 k-points): 16 s on 4 vCPUs (AMD EPYC).", "Our DFT code, HSE06 single point with band energies (28 atoms, 18 k-points, bands at 1 k-point): 2.0 min on 16 vCPUs (AMD EPYC).", "Our DFT code, r²SCAN single point with band energies (28 atoms, 54 k-points, bands at 4 k-points): 26 s on 4 vCPUs (AMD EPYC).", "Our DFT code, r²SCAN DFPT Γ-point phonons, permittivity and Born charges with their ground state (28 atoms, 24 k-points, further k-points of its own for the field's response): 70 s on 16 vCPUs (AMD EPYC).", "pydefect, finite-size charge corrections, 14 runs: 2 to 4 s each on 4 vCPUs, summing to 31 s.", "Its runs, timed or not, include those on the perfect crystal, and the semilocal search for the defect's structures."]}}